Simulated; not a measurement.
{"series": "Ions by the loss of F from GeFₙ(OH), in the gas", "what_changes": "the number of F ligands, n", "about": "These values are gathered from the members' own records, and the series may have further members that aren't given here. A pair of members is compared in the methods that have both. The methods disagree on it if two put it in opposite orders, each by more than any stated margin, and it's otherwise too close to tell if one is within that margin. Signs are counted likewise. A percentage is null where the mean size is within the margin. Agreement between methods doesn't show that they're right.", "quantities": [{"quantity": "the threshold at 0 K of dissociative attachment, with the electron on what is lost, in eV", "methods_and_checks": ["A threshold is the least energy that an electron has to bring for the parts at rest, with no barrier or resonance calculated, and a negative one means that the step gives out energy. Single points in PySCF, in a triple-zeta basis with diffuse functions (quadruple zeta for CCSD(T)), on ωB97X-D3(BJ) structures, with a shared spin–orbit shift and, unless the value is vertical, zero-point energy. A member may never have been made. Each ion has the lowest form that any start reached. Other isomers weren't searched for, and may lie lower. Thresholds of attachment aren't checked against measurements."], "members": [{"member": "e⁻ + GeF(OH) → Ge(OH) + F⁻", "ωB97M-V": 2.34, "PBE0-D3(BJ)": 2.31, "r²SCAN-D4": 2.37, "B2GP-PLYP-D3(BJ)": 2.3, "CCSD(T)": 2.34}, {"member": "e⁻ + GeF2(OH) → GeF(OH) + F⁻", "ωB97M-V": -0.47, "PBE0-D3(BJ)": -0.28, "r²SCAN-D4": -0.14, "B2GP-PLYP-D3(BJ)": -0.41, "CCSD(T)": -0.39}, {"member": "e⁻ + GeF3(OH) → GeF2(OH) + F⁻", "ωB97M-V": 1.94, "PBE0-D3(BJ)": 1.93, "r²SCAN-D4": 1.93, "B2GP-PLYP-D3(BJ)": 1.99, "CCSD(T)": 2.15}], "agreement": {"margin": 0.05, "all methods": {"on_each_member's_sign": {"agree": 3, "disagree": 0}, "on_each_pair's_order": {"agree": 3, "disagree": 0}}, "PBE0-D3(BJ) against ωB97M-V": {"on_each_member's_sign": {"agree": 3, "disagree": 0}, "on_each_pair's_order": {"agree": 3, "disagree": 0}, "mean_difference": 0.05, "mean_absolute_difference_as_percent_of_the_mean_size": 4.8, "mean_absolute_difference_in_changes_between_members_as_percent_of_their_mean_size": 7.8}, "r²SCAN-D4 against ωB97M-V": {"on_each_member's_sign": {"agree": 3, "disagree": 0}, "on_each_pair's_order": {"agree": 3, "disagree": 0}, "mean_difference": 0.117, "mean_absolute_difference_as_percent_of_the_mean_size": 7.8, "mean_absolute_difference_in_changes_between_members_as_percent_of_their_mean_size": 12.1}, "B2GP-PLYP-D3(BJ) against ωB97M-V": {"on_each_member's_sign": {"agree": 3, "disagree": 0}, "on_each_pair's_order": {"agree": 3, "disagree": 0}, "mean_difference": 0.0233, "mean_absolute_difference_as_percent_of_the_mean_size": 3.2, "mean_absolute_difference_in_changes_between_members_as_percent_of_their_mean_size": 3.6}, "CCSD(T) against ωB97M-V": {"on_each_member's_sign": {"agree": 3, "disagree": 0}, "on_each_pair's_order": {"agree": 3, "disagree": 0}, "mean_difference": 0.0967, "mean_absolute_difference_as_percent_of_the_mean_size": 6.1, "mean_absolute_difference_in_changes_between_members_as_percent_of_their_mean_size": 7.5}}}, {"quantity": "the threshold at 0 K of dissociative ionisation, in eV", "methods_and_checks": ["A threshold is the least energy that an electron has to bring for the parts at rest, with no barrier or resonance calculated, and a negative one means that the step gives out energy. Single points in PySCF, in a triple-zeta basis with diffuse functions (quadruple zeta for CCSD(T)), on ωB97X-D3(BJ) structures, with a shared spin–orbit shift and, unless the value is vertical, zero-point energy. A member may never have been made. Each ion has the lowest form that any start reached. Other isomers weren't searched for, and may lie lower. The check that follows covers only the members that are marked as within it. On 16 measured thresholds of dissociative ionisation (of halomethanes, three hydrides and three carbonyls), ωB97M-V is off by a mean of 0.25 eV (2.1%), which passes the limit of 3% that was set beforehand, as do its trends."], "members": [{"member": "e⁻ + GeF(OH) → Ge(OH)⁺ + F + 2 e⁻", "ωB97M-V": 12.45, "PBE0-D3(BJ)": 12.44, "r²SCAN-D4": 12.63, "B2GP-PLYP-D3(BJ)": 12.47, "CCSD(T)": 12.56}, {"member": "e⁻ + GeF2(OH) → GeF(OH)⁺ + F + 2 e⁻", "ωB97M-V": 13.46, "PBE0-D3(BJ)": 13.4, "r²SCAN-D4": 13.54, "B2GP-PLYP-D3(BJ)": 13.5, "CCSD(T)": 13.59}, {"member": "e⁻ + GeF3(OH) → GeF2(OH)⁺ + F + 2 e⁻", "ωB97M-V": 14.51, "PBE0-D3(BJ)": 14.41, "r²SCAN-D4": 14.54, "B2GP-PLYP-D3(BJ)": 14.53, "CCSD(T)": 14.63}], "agreement": {"margin": 0.05, "all methods": {"on_each_member's_sign": {"agree": 3, "disagree": 0}, "on_each_pair's_order": {"agree": 3, "disagree": 0}}, "PBE0-D3(BJ) against ωB97M-V": {"on_each_member's_sign": {"agree": 3, "disagree": 0}, "on_each_pair's_order": {"agree": 3, "disagree": 0}, "mean_difference": -0.0567, "mean_absolute_difference_as_percent_of_the_mean_size": 0.4, "mean_absolute_difference_in_changes_between_members_as_percent_of_their_mean_size": 4.4}, "r²SCAN-D4 against ωB97M-V": {"on_each_member's_sign": {"agree": 3, "disagree": 0}, "on_each_pair's_order": {"agree": 3, "disagree": 0}, "mean_difference": 0.0967, "mean_absolute_difference_as_percent_of_the_mean_size": 0.7, "mean_absolute_difference_in_changes_between_members_as_percent_of_their_mean_size": 7.3}, "B2GP-PLYP-D3(BJ) against ωB97M-V": {"on_each_member's_sign": {"agree": 3, "disagree": 0}, "on_each_pair's_order": {"agree": 3, "disagree": 0}, "mean_difference": 0.0267, "mean_absolute_difference_as_percent_of_the_mean_size": 0.2, "mean_absolute_difference_in_changes_between_members_as_percent_of_their_mean_size": 1.0}, "CCSD(T) against ωB97M-V": {"on_each_member's_sign": {"agree": 3, "disagree": 0}, "on_each_pair's_order": {"agree": 3, "disagree": 0}, "mean_difference": 0.12, "mean_absolute_difference_as_percent_of_the_mean_size": 0.9, "mean_absolute_difference_in_changes_between_members_as_percent_of_their_mean_size": 1.0}}}, {"quantity": "the threshold at 0 K of dissociative attachment, with the electron on what remains, in eV", "methods_and_checks": ["A threshold is the least energy that an electron has to bring for the parts at rest, with no barrier or resonance calculated, and a negative one means that the step gives out energy. Single points in PySCF, in a triple-zeta basis with diffuse functions (quadruple zeta for CCSD(T)), on ωB97X-D3(BJ) structures, with a shared spin–orbit shift and, unless the value is vertical, zero-point energy. A member may never have been made. Each ion has the lowest form that any start reached. Other isomers weren't searched for, and may lie lower. Thresholds of attachment aren't checked against measurements."], "members": [{"member": "e⁻ + GeF(OH) → Ge(OH)⁻ + F", "ωB97M-V": 5.14, "PBE0-D3(BJ)": 4.86, "r²SCAN-D4": 4.92, "B2GP-PLYP-D3(BJ)": 5.11, "CCSD(T)": 5.08}, {"member": "e⁻ + GeF2(OH) → GeF(OH)⁻ + F", "ωB97M-V": 2.52, "PBE0-D3(BJ)": 2.48, "r²SCAN-D4": 2.64, "B2GP-PLYP-D3(BJ)": 2.58, "CCSD(T)": 2.59}, {"member": "e⁻ + GeF3(OH) → GeF2(OH)⁻ + F", "ωB97M-V": 1.9, "PBE0-D3(BJ)": 1.94, "r²SCAN-D4": 2.05, "B2GP-PLYP-D3(BJ)": 2.05, "CCSD(T)": 2.15}], "agreement": {"margin": 0.05, "all methods": {"on_each_member's_sign": {"agree": 3, "disagree": 0}, "on_each_pair's_order": {"agree": 3, "disagree": 0}}, "PBE0-D3(BJ) against ωB97M-V": {"on_each_member's_sign": {"agree": 3, "disagree": 0}, "on_each_pair's_order": {"agree": 3, "disagree": 0}, "mean_difference": -0.0933, "mean_absolute_difference_as_percent_of_the_mean_size": 3.8, "mean_absolute_difference_in_changes_between_members_as_percent_of_their_mean_size": 9.9}, "r²SCAN-D4 against ωB97M-V": {"on_each_member's_sign": {"agree": 3, "disagree": 0}, "on_each_pair's_order": {"agree": 3, "disagree": 0}, "mean_difference": 0.0167, "mean_absolute_difference_as_percent_of_the_mean_size": 5.1, "mean_absolute_difference_in_changes_between_members_as_percent_of_their_mean_size": 11.4}, "B2GP-PLYP-D3(BJ) against ωB97M-V": {"on_each_member's_sign": {"agree": 3, "disagree": 0}, "on_each_pair's_order": {"agree": 3, "disagree": 0}, "mean_difference": 0.06, "mean_absolute_difference_as_percent_of_the_mean_size": 2.5, "mean_absolute_difference_in_changes_between_members_as_percent_of_their_mean_size": 5.6}, "CCSD(T) against ωB97M-V": {"on_each_member's_sign": {"agree": 3, "disagree": 0}, "on_each_pair's_order": {"agree": 3, "disagree": 0}, "mean_difference": 0.0867, "mean_absolute_difference_as_percent_of_the_mean_size": 4.0, "mean_absolute_difference_in_changes_between_members_as_percent_of_their_mean_size": 9.6}}}]}